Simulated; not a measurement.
{"formula": "Ac2SeCl2", "space_group": "R-3m", "property": "relaxed structure and formation energy", "method": {"name": "r²SCAN+rVV10", "program": "our DFT code", "known_error": "On layered crystals in our tests, it missed measured formation enthalpies by 0.08 eV per atom and volumes by 1.9% on average."}, "notes": ["The values with spin–orbit coupling rest on a further run, with no atom moved. All the others leave it out. In our tests on six compounds, our DFT code and VASP differed by 0.01 eV per atom on average in the coupling's effect on the formation energy.", "The hull is built from a list of measured and predicted phases of these elements, in the same method. Most of those were relaxed by a learned potential and then loosely by DFT, which in a few left the potential's cell as it was.", "The states at the Fermi level are averaged over about 0.1 eV.", "The formation energy is relative to fcc Ac, trigonal Se and Cl₂ molecules.", "Our list of phases has no other structure of this formula, so none was compared.", "Actinium has no stable isotope, so this crystal is radioactive."], "structure": {"cell": {"a": 4.401, "c": 28.085}, "sites": [["Ac", "6c", 0, 0, 0.3945], ["Se", "3a", 0, 0, 0], ["Cl", "6c", 0, 0, 0.2122]], "relaxed_in": "r²SCAN+rVV10", "before_relaxation": {"source": "a guess, made by putting other elements into a known structure and scaling its cell", "space_group": "C2/m", "cell": {"a": 7.437, "b": 4.295, "c": 11.898, "beta": 103.28}, "sites": [["Ac", "4i", 0.2838, 0, 0.8652], ["Se", "2a", 0, 0, 0], ["Cl", "4i", 0.4469, 0, 0.3092]]}}, "values": {"formation_energy_eV_per_atom": -2.327, "energy_above_hull_meV_per_atom": 120, "cohesive_energy_eV_per_atom": 4.93, "band_gap_eV": 0.0, "states_at_fermi_level_per_eV_per_atom": 0.37, "unenhanced_sommerfeld_coefficient_mJ_per_K2_per_mol_of_atoms": 0.88, "density_g_per_cm3": 6.39, "volume_Å3_per_atom": 31.41, "magnetic_order": "none", "formation_energy_with_spin_orbit_eV_per_atom": -2.315, "band_gap_with_spin_orbit_eV": 0.0, "states_at_fermi_level_with_spin_orbit_per_eV_per_atom": 0.38, "dimensions_of_bonding": 2, "is_polar": false, "nearest_neighbours_Å": {"Ac–Cl": 3.05, "Ac–Se": 3.07}, "neighbours": {"Ac": "3 Cl at 3.05 Å and 3 Se at 3.07 Å [AcCl₃Se₃ octahedron]", "Se": "6 Ac at 3.07 Å", "Cl": "3 Ac at 3.05 Å"}, "lowest_mixture_of_other_formulas": [{"formula": "AcCl3", "space_group": "P6_3/m", "share_of_atoms": 0.533, "formation_energy_eV_per_atom": -2.962, "structure_is_from": "the Materials Project"}, {"formula": "AcSe", "space_group": "Fm-3m", "share_of_atoms": 0.4, "formation_energy_eV_per_atom": -2.166, "structure_is_by_analogy": true}, {"formula": "Ac", "space_group": "P6_3/mmc", "share_of_atoms": 0.067, "formation_energy_eV_per_atom": -0.018, "lies_below_the_elements_reference": true, "structure_is_from": "the Materials Project"}], "energy_above_that_mixture_meV_per_atom": 120}, "notes_on_the_results": {"notes": ["DFT reaches this structure both by itself and after a learned potential has taken the relaxation's first steps. No distortion of lower symmetry was looked for, except any that an order of spins or orbitals brings, so the crystal may be unstable against one.", "The crystal's relaxation began in space group C2/m with 5 atoms in the primitive cell, and ended within 0.03 Å of the higher symmetry of space group R-3m.", "Through its 3 Se and 3 Cl, Ac shares edges with 9 Ac, and corners with 3 Ac (Ac–Se–Ac 180°).", "The strongest bonds, judged by their lengths, form layers, and the shortest contact between those is Cl–Cl at 3.61 Å.", "No lower state came from starting with parallel or opposed spins."]}, "run_times": {"relaxation_and_ground_state": ["The learned potential PET-MAD, first guess at the structure, which DFT may not use (5 atoms): 15 s on 4 vCPUs (AMD EPYC).", "Our DFT code, r²SCAN+rVV10 single point, 8 runs (5 atoms): from 13 s (192 k-points, light settings) to 67 s (64 k-points, spin-polarised) on 4 vCPUs, summing to 5.2 min.", "Our DFT code, r²SCAN+rVV10 single point, 4 runs (10 atoms, spin-polarised, light settings): from 38 s to 49 s (both of those: 96 k-points) on 16 vCPUs (Intel Xeon), summing to 2.9 min.", "Our DFT code, r²SCAN+rVV10 relaxation, 4 runs (5 atoms): from 2.1 min (240 k-points, 16 steps) to 7.7 min (240 k-points, spin-polarised, 16 steps) on 16 vCPUs (Intel Xeon), summing to 20 min.", "Our DFT code, r²SCAN+rVV10 relaxation, 2 runs (5 atoms): 85 s (108 k-points, 7 steps) and 3.7 min (100 k-points, 17 steps) on 4 vCPUs (AMD EPYC).", "Our DFT code, r²SCAN+rVV10 single point with band energies (5 atoms, 288 k-points, bands at 396 k-points): 24 s on 16 vCPUs (Intel Xeon).", "Our DFT code, r²SCAN+rVV10 single point with density of states (5 atoms, 144 k-points, 1,152-point k-mesh for the density of states): 21 s on 16 vCPUs (Intel Xeon).", "Our DFT code, r²SCAN+rVV10+SOC single point with density of states (5 atoms, 144 k-points, 1,152-point k-mesh for the density of states): 2.1 min on 16 vCPUs (Intel Xeon).", "Together these used 7.5 vCPU-hours."]}}